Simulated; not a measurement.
{"formula": "Li2InPaBr8", "space_group": "P2/m", "property": "band gap", "method": {"name": "HSE06, without phonons or spin–orbit coupling, but for the values that name the coupling", "program": "dft", "known_error": "In our three tests on gaps that end in an empty f level, HSE06 without spin–orbit coupling lay 0 to 1.1 eV above the measured optical gap."}, "notes": ["The change that spin–orbit coupling makes to the gap is from HSE06 made self-consistent with it.", "Coordinates of k are in the reciprocal axes of the conventional cell.", "The remaining notes are on the crystal's structure and ground state.", "Few compounds of Pa have been made, so a missing competing phase is likelier than usual."], "values": {"band_gap_eV": 1.32, "gap_type": "indirect", "valence_top_at": "zone-boundary point k = (0, 0.5, 0.5)", "conduction_bottom_at": "Γ", "least_direct_gap_eV": 1.36, "least_direct_gap_at": "zone-boundary point k = (0, 0.5, 0.5)", "band_gap_with_spin_orbit_eV": 1.12, "least_direct_gap_with_spin_orbit_eV": 1.16}, "structure": {"cell": {"a": 6.428, "b": 9.269, "c": 6.617, "beta": 97.13}, "sites": [["Li", "2i", 0, 0.1712, 0], ["In", "1g", 0.5, 0, 0.5], ["Pa", "1h", 0.5, 0.5, 0.5], ["Br", "2m", 0.2106, 0, 0.8319], ["Br", "2n", 0.2565, 0.5, 0.8003], ["Br", "4o", 0.2568, 0.2854, 0.3123]], "relaxed_in": "r²SCAN+rVV10", "starting_structure": "a calculated one from the Alexandria database"}, "ground_state": {"method": "r²SCAN+rVV10", "program": "dft", "energy_above_hull_meV_per_atom": 100, "band_gap_eV": 0.48, "band_gap_with_spin_orbit_eV": 0.33, "magnetic_order": "none"}, "notes_on_the_results": {"notes": ["The coupling changes the ground state's gap by at most a third, and on average narrows its direct gaps by under a third of the least one, so the bands are taken not to be inverted by it."]}, "run_times": {"this_property": ["HSE06 single point with band energies (12 atoms, 40 k-points, bands at 5 k-points): 64 s on 32 vCPUs (AMD EPYC).", "HSE06 single point with band energies, 2 runs (12 atoms): 56 s (12 k-points, bands at 7 k-points) and 66 s (24 k-points, bands at 5 k-points) on 16 vCPUs (AMD EPYC).", "HSE06+SOC single point with band energies (12 atoms, 24 k-points, bands at 1 k-point): 9.7 min on 16 vCPUs (AMD EPYC).", "Together these used 3.7 vCPU-hours."]}}